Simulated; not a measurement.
{"conductor": "Ru (hcp)", "boundary": "(11-24)[1-100] symmetric tilt boundary", "disorientation_deg": 76, "guest": "H", "series": ["The resistance that guests add to the (11-24)[1-100] symmetric tilt boundary of Ru (hcp)", "The resistance that H adds to conductors' grain boundaries"], "method": "Landauer transmission at zero bias between two semi-infinite perfect crystals, from plane-wave PAW DFT in our DFT code, in r²SCAN, PBEsol and LAK (the meta-GGA of Lebeda, Aschebrock and Kümmel), all on one structure. The junction's potential comes from a slab of 119 atoms, with about 15 Å or more of each crystal, k-points that span 38 Å or more, a Gaussian smearing of 0.1 eV and no search for lower electronic states. Each crystal's potential comes from a bulk run of its own. The plane waves fade out smoothly around 510 eV in r²SCAN, 480 eV in PBEsol and 570 eV in LAK. The conductance per area, G, is averaged over the electrons' energies at 300 K, with the atoms at rest, and is summed over 794 inequivalent k-points in r²SCAN, which the program refined. With G₁ and G₂ the perfect crystals' ballistic conductances, the specific resistance is 1/G − (1/G₁ + 1/G₂)/2, a formula that takes the arriving electrons' directions to be randomised. 1 fΩ m² is 10⁻¹⁵ Ω m². Those sizes and methods are of the cell with 3.1 guests per nm². The clean boundary has the same cutoffs, in its own repeat.", "structure_found_by": "The clean boundary is flat, ordered and at 0 K. 1,062 trials on interatomic potentials, ranked by the learned potential PET-MAD, proposed its forms. r²SCAN relaxed the best in a periodic bicrystal, whose boundaries are about 13 Å apart, and this is the lowest that ended soundly, or the simplest that ties with it. It was then set between two perfect crystals at r²SCAN's lattice, which were held at the offset of that bicrystal's grains, and r²SCAN relaxed the 20 Å between them again, in a slab with about 7 Å or more of each. At 1.55 guests per nm², a learned potential proposed the guest's sites, r²SCAN relaxed 9 of them, and the lowest sound one was taken. Each denser cell starts from that site in a smaller repeat, with no new search, so it needn't be the lowest form at its coverage, and whether it would form wasn't calculated. Every cell was relaxed as a bicrystal with guests at one of its two boundaries, whose grains could part and slide, and then between perfect crystals as the clean one was. The guests are an ordered array, and not a random one. The dilute guest had no moment over 0.1 μB, so no cell has spin.", "tests": "On 15 ordered grain boundaries in 11 conductors, 25 Å of each crystal in the slab changed the resistance by at most 0.5%. Relaxing a region about 10 Å thicker around each of those boundaries changed its resistance by at most 2%. As a second code, SIESTA with TBtrans repeated 200 of our smaller ordered boundaries in PBEsol, on the same structures and by the same formula. Of those, 95 had a guest, and 183 were drawn at random. It gave no result on 2 more. Our DFT code's whole resistance differed from SIESTA's by a median 1.3%, and by at most 20%. In seven null tests, in which the guest was the host's own atom in a shaken supercell, the resistance came within 1.5% of the clean boundary's, and our margin for a real change is twice that. Without the refined run, what the guests add in the main method moved by a median 0.2% of the clean boundary's resistance, and by at most 3%, in 51 cells of 19 cases. A null test at copper's coherent twin was then 3.6% off, so without that run the margin is 7% at a boundary that reflects under a tenth.", "lab_check": "We found no usable measurement of what a known amount of an impurity adds to a boundary's resistance. On elemental metals' clean boundaries this method missed its lab check, as in earlier studies, since real polycrystals resisted up to several times as much.", "the_dilute_site": {"about": "In r²SCAN, PBEsol and RPBE, on r²SCAN's structures, scaled to each method's lattice, at a fixed length and at 0 K. A negative energy favours the boundary over the guest's lowest site in the bulk. In 20 tests, twice the area moved such an energy by about 0.04 eV on average (3 to 6% of the mean size), and by 0.2 eV at most. The lab check above isn't of these energies.", "sort": "an added atom", "distance_from_the_boundary's_plane_A": 0.0, "segregation_energy_eV": {"r²SCAN": -0.4, "PBEsol": -0.4, "RPBE": -0.36}}, "by_coverage": [{"guests_per_nm2": 1.55, "guests'_spacing_along_their_rows_and_between_those_A": [8.3, 7.7], "doubts": ["Some of these results are doubtful; see the notes after them."], "results": {"r²SCAN": {"specific_resistance_fOhm_m2": 0.719, "conductance_per_fOhm_m2": 0.7775, "perfect_crystal's_ballistic_conductance_per_fOhm_m2": 1.76, "percent_of_channels_reflected": 55.9, "program's_estimate_of_the_k_sum's_error_in_the_conductance_percent": 0.9}, "PBEsol": {"specific_resistance_fOhm_m2": 0.719, "conductance_per_fOhm_m2": 0.7756, "perfect_crystal's_ballistic_conductance_per_fOhm_m2": 1.75, "percent_of_channels_reflected": 55.8, "program's_estimate_of_the_k_sum's_error_in_the_conductance_percent": 0.9}, "LAK": {"specific_resistance_fOhm_m2": 0.726, "conductance_per_fOhm_m2": 0.7741, "perfect_crystal's_ballistic_conductance_per_fOhm_m2": 1.77, "percent_of_channels_reflected": 56.2, "program's_estimate_of_the_k_sum's_error_in_the_conductance_percent": 0.9}}, "clean_boundary's_specific_resistance_fOhm_m2": {"r²SCAN": 0.743, "PBEsol": 0.741, "LAK": 0.749}, "added_resistance_fOhm_m2": {"r²SCAN": -0.024, "PBEsol": -0.023, "LAK": -0.023}, "added_as_percent_of_the_clean": {"r²SCAN": -3, "PBEsol": -3, "LAK": -3}, "agreement": "All 3 methods with a value have it lower the resistance, by 3%.", "in_r²SCAN": {"guest's_neighbours_within_1.25_times_its_shortest_bonds_A": {"Ru": [1.89, 1.89, 1.93, 1.96]}, "widening_over_the_clean_boundary_A": 0.03, "grains'_slide_from_the_start_A": 0.0, "largest_change_in_a_distance_under_3.5_A_from_the_start_A": 0.01, "guest's_Bader_charge_e": -0.2}, "notes_on_the_results": {"doubts": ["In r²SCAN and PBEsol and LAK this cell or the clean one lacks the second, refined self-consistent run, so their difference is less sure.", "In the transmission's longer slab r²SCAN leaves a force of 0.16 eV/Å on a relaxed atom."]}}, {"guests_per_nm2": 3.1, "guests'_spacing_along_their_rows_and_between_those_A": [4.7, 6.9], "doubts": ["Some of these results are doubtful; see the notes after them."], "results": {"r²SCAN": {"specific_resistance_fOhm_m2": 0.709, "conductance_per_fOhm_m2": 0.7835, "perfect_crystal's_ballistic_conductance_per_fOhm_m2": 1.76, "percent_of_channels_reflected": 55.5, "program's_estimate_of_the_k_sum's_error_in_the_conductance_percent": 0.9}, "PBEsol": {"specific_resistance_fOhm_m2": 0.709, "conductance_per_fOhm_m2": 0.7814, "perfect_crystal's_ballistic_conductance_per_fOhm_m2": 1.75, "percent_of_channels_reflected": 55.4, "program's_estimate_of_the_k_sum's_error_in_the_conductance_percent": 0.9}, "LAK": {"specific_resistance_fOhm_m2": 0.716, "conductance_per_fOhm_m2": 0.7801, "perfect_crystal's_ballistic_conductance_per_fOhm_m2": 1.77, "percent_of_channels_reflected": 55.9, "program's_estimate_of_the_k_sum's_error_in_the_conductance_percent": 0.9}}, "clean_boundary's_specific_resistance_fOhm_m2": {"r²SCAN": 0.743, "PBEsol": 0.741, "LAK": 0.749}, "added_resistance_fOhm_m2": {"r²SCAN": -0.034, "PBEsol": -0.032, "LAK": -0.033}, "added_as_percent_of_the_clean": {"r²SCAN": -5, "PBEsol": -4, "LAK": -4}, "agreement": "All 3 methods with a value have it lower the resistance, by 4% to 5%.", "in_r²SCAN": {"guest's_neighbours_within_1.25_times_its_shortest_bonds_A": {"Ru": [1.9, 1.9, 1.92, 1.97]}, "widening_over_the_clean_boundary_A": 0.05, "grains'_slide_from_the_start_A": 0.01, "largest_change_in_a_distance_under_3.5_A_from_the_start_A": 0.04, "guest's_Bader_charge_e": -0.2}, "notes_on_the_results": {"doubts": ["In r²SCAN and PBEsol and LAK this cell or the clean one lacks the second, refined self-consistent run, so their difference is less sure.", "In the transmission's longer slab r²SCAN leaves a force of 0.16 eV/Å on a relaxed atom."]}}], "the_boundary": {"about": "In r²SCAN, for the clean boundary in the periodic bicrystal. A bond joins atoms within 3.24 Å. An atom is disturbed if its neighbours lie, as a root mean square, over a tenth of the shortest bond from their places in either grain.", "lattice_constants_A": [2.704, 2.704, 4.262], "energy_J_m2": 1.985, "excess_volume_A3_per_A2": 0.33, "repeat's_area_A2": 32.3, "the_boundary's_plane_is": "a mirror", "disturbed_atoms_per_nm2": 31.0, "net_bonds_missing_per_nm2": 18.6, "shortest_distances_A": {"bicrystal": {"Ru–Ru": 2.32}, "bulk": {"Ru–Ru": 2.64}}}, "structure_at_3.1_guests_per_nm2": {"guest's_place_among_the_atoms_between_counted_from_0": 24, "repeat_in_the_plane_A": [[4.6836, 0.0, 0.0], [0.0, 6.8859, 0.0]], "lower_crystal": {"fills_the_heights_below_A": 3.093, "vectors_A": [[4.6836, 0.0, 0.0], [0.0, 6.8859, 0.0], [-2.3418, 1.0619, 0.8369]], "atoms_A": [["Ru", 0.391, 1.191, 6.022], ["Ru", 1.952, -0.129, 7.696]]}, "atoms_between_A": [["Ru", 4.291, 1.43, 3.525], ["Ru", 2.736, 4.872, 3.525], ["Ru", 1.953, 2.503, 4.347], ["Ru", 0.39, 5.946, 4.346], ["Ru", 4.294, 3.568, 5.186], ["Ru", 2.732, 0.125, 5.186], ["Ru", 1.953, 4.628, 6.014], ["Ru", 0.389, 1.186, 6.016], ["Ru", 4.289, 5.679, 6.87], ["Ru", 2.737, 2.232, 6.874], ["Ru", 1.958, 6.751, 7.691], ["Ru", 0.383, 3.311, 7.693], ["Ru", 2.733, 4.36, 8.535], ["Ru", 4.294, 0.921, 8.552], ["Ru", 0.416, 5.427, 9.324], ["Ru", 1.921, 1.98, 9.332], ["Ru", 2.706, 6.483, 10.271], ["Ru", 4.316, 3.039, 10.272], ["Ru", 1.937, 4.14, 11.048], ["Ru", 0.408, 0.707, 11.103], ["Ru", 4.286, 5.176, 11.737], ["Ru", 2.742, 1.706, 11.738], ["Ru", 1.954, 6.154, 12.909], ["Ru", 0.396, 2.701, 12.909], ["H", 1.571, 4.219, 12.909], ["Ru", 2.741, 1.706, 14.08], ["Ru", 4.287, 5.177, 14.081], ["Ru", 0.408, 0.707, 14.715], ["Ru", 1.937, 4.14, 14.77], ["Ru", 4.316, 3.039, 15.547], ["Ru", 2.706, 6.483, 15.547], ["Ru", 1.92, 1.98, 16.486], ["Ru", 0.415, 5.427, 16.494], ["Ru", 4.294, 0.921, 17.267], ["Ru", 2.733, 4.36, 17.283], ["Ru", 0.383, 3.311, 18.125], ["Ru", 1.958, 6.752, 18.127], ["Ru", 2.736, 2.233, 18.944], ["Ru", 4.289, 5.679, 18.948], ["Ru", 0.388, 1.186, 19.802], ["Ru", 1.953, 4.629, 19.805], ["Ru", 2.731, 0.126, 20.632], ["Ru", 4.293, 3.569, 20.632], ["Ru", 0.389, 5.947, 21.472], ["Ru", 1.952, 2.504, 21.471], ["Ru", 2.734, 4.873, 22.293], ["Ru", 4.29, 1.431, 22.293]], "upper_crystal": {"fills_the_heights_above_A": 22.725, "vectors_A": [[-4.6836, 0.0, 0.0], [0.0, -6.8859, 0.0], [2.3418, -1.0619, 0.8369]], "atoms_A": [["Ru", 1.951, -0.127, 18.122], ["Ru", 0.39, 1.192, 19.796]]}}, "run_times": ["r²SCAN relaxation between two leads, in our DFT code (78 atoms): 11 s on one H200.", "r²SCAN relaxation of a bicrystal and its third vector, in our DFT code, 2 runs (120 to 121 atoms): 70 to 284 s each on 32 vCPUs (AMD EPYC 9755, Intel Xeon).", "r²SCAN relaxation between two leads, in our DFT code, 2 runs (79 to 157 atoms): 334 to 1,717 s each on 32 vCPUs (AMD EPYC 9755, Intel Xeon).", "r²SCAN transmission in our DFT code, 2 runs (119 to 237 atoms): 141 to 388 s each on one H100.", "PBEsol transmission in our DFT code, 2 runs (119 to 237 atoms): 137 to 383 s each on one H100.", "LAK transmission in our DFT code, 2 runs (119 to 237 atoms): 166 to 470 s each on one H100.", "r²SCAN transmission in our DFT code (118 atoms): 1,168 s on 32 vCPUs (Intel Xeon).", "PBEsol transmission in our DFT code (118 atoms): 964 s on 32 vCPUs (Intel Xeon).", "LAK transmission in our DFT code (118 atoms): 1,221 s on 32 vCPUs (Intel Xeon).", "r²SCAN relaxation of a bicrystal and its third vector, in our DFT code, 2 runs (60 to 61 atoms): 100 to 134 s each on 16 vCPUs (Intel Xeon)."]}